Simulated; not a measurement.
{"series": "MoF6* + Si* → MoF5* + SiF*, on the clean faces of conductors", "what_changes": "the face", "about": "These values are gathered from the members' own records, and the series may have further members that aren't given here. A pair of members is compared in the methods that have both. The methods disagree on it if two put it in opposite orders, each by more than any stated margin, and it's otherwise too close to tell if one is within that margin. Signs are counted likewise. A percentage is null where the mean size is within the margin. Agreement between methods doesn't show that they're right.", "quantities": [{"quantity": "the reaction's energy, in eV", "methods_and_checks": ["Plane-wave PAW DFT. rev-vdW-DF2 made the structures and vibrations, from starts that learned potentials proposed, and r²SCAN+rVV10, optB88-vdW and RPBE are single points on those structures. optB88-vdW is close kin to rev-vdW-DF2, so their agreement shows little, and RPBE has no dispersion, so it binds large fragments too weakly. A star marks what is adsorbed. Each fragment is alone in its cell on a clean face, where a film that grows is crowded and rough. Energies are electronic, with no zero-point energy unless they say so. Against 9 binding energies of H, O and small molecules on Ru, Rh and Ir, derived from measurements, the mean absolute error was 0.33 eV (29% of the mean size) in rev-vdW-DF2, 0.49 (43%) in r²SCAN+rVV10, 0.33 (29%) in optB88-vdW and 0.29 (25%) in RPBE. In rev-vdW-DF2, all of them were too strong. RPBE's error is mostly that of NH₃ and two alkanes, which it binds too weakly or not at all. In rev-vdW-DF2, 7 differences between them of over 0.2 eV (0.61 on average) were 25% off, and 100% had the right sign. So rev-vdW-DF2 missed our pass mark (0.2 eV and 25%, with differences under 50% off and 85% right in sign). Trends between faces are barely tested. No measured case had a halogen, a precursor or a large ligand, or was on Mo or a compound. In all 26 whole reactions that were checked against tabulated enthalpies (of metal halides, carbonyls and RuO₄), all four methods put the way from the gaseous precursor to the film too far uphill, by a mean 1.6 to 1.9 eV a molecule (47% to 57% of the mean size). Their spread doesn't show this error, and how it's shared among the steps is unknown."], "members": [{"member": "Mo(110)", "note": "MoF6* is taken as it lands from the gas, with no full bond from its Mo to the slab. A form with one may be much lower, and may be the one in which it lands on another face. ", "rev-vdW-DF2": -2.1, "r²SCAN+rVV10": -2.09, "optB88-vdW": -1.99, "RPBE": -2.06}, {"member": "Mo(111)", "note": "MoF6* is taken as it lands from the gas, with no full bond from its Mo to the slab. A form with one may be much lower, and may be the one in which it lands on another face.", "rev-vdW-DF2": -1.88, "r²SCAN+rVV10": -1.91, "optB88-vdW": -1.71, "RPBE": -1.22}, {"member": "Mo₃Si(110)", "note": "MoF6* is taken as it lands from the gas, with no full bond from its Mo to the slab. A form with one may be much lower, and may be the one in which it lands on another face.", "rev-vdW-DF2": -1.22, "r²SCAN+rVV10": -1.07, "optB88-vdW": -1.09}, {"member": "Mo₅Si₃(110)", "note": "MoF6* is taken as it lands from the gas, with no full bond from its Mo to the slab. A form with one may be much lower, and may be the one in which it lands on another face.", "rev-vdW-DF2": -1.9, "r²SCAN+rVV10": -1.67, "optB88-vdW": -1.89, "RPBE": -1.3}, {"member": "hexagonal MoSi₂(10-11)", "note": "MoF6* is taken as it lands from the gas, with no full bond from its Mo to the slab. A form with one may be much lower, and may be the one in which it lands on another face. MoF6* moves an atom of the slab by 1.3 Å, so it doesn't simply lie on the face as that was cut. MoF5* moves an atom of the slab by 1.09 Å, so it doesn't simply lie on the face as that was cut.", "rev-vdW-DF2": -1.02, "r²SCAN+rVV10": -1.0, "optB88-vdW": -0.87, "RPBE": -0.62}, {"member": "tetragonal MoSi₂(110)", "note": "MoF6* is taken as it lands from the gas, with no full bond from its Mo to the slab. A form with one may be much lower, and may be the one in which it lands on another face.", "rev-vdW-DF2": -1.94, "r²SCAN+rVV10": -1.74, "optB88-vdW": -1.77, "RPBE": -1.56}, {"member": "tetragonal MoSi₂(112)", "note": "MoF6* is taken as it lands from the gas, with no full bond from its Mo to the slab. A form with one may be much lower, and may be the one in which it lands on another face. SiF* moves distant atoms of the slab by up to 0.43 Å, so its energy may include a change of the face itself.", "rev-vdW-DF2": -0.57, "r²SCAN+rVV10": -0.84, "optB88-vdW": -0.5, "RPBE": -0.23}]}, {"quantity": "the barrier, as the rise from the reactants to the highest of them, the top and the products, in eV"}]}